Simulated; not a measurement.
{"formula": "Na3Y2MoO6", "space_group": "C2/m", "property": "electric field gradients and quadrupole couplings", "method": {"name": "r²SCAN+U (U = 2.7 eV on Mo)", "program": "dft", "known_error": "In our tests on 74 crystals, none a known magnet or with a U, 83 quadrupole couplings lay typically 10% from the measured ones, but small ones can be far off, and in four salts with nearly degenerate d orbitals Fe's Mössbauer splittings were mostly 1.6 to 3 times too large."}, "notes": ["The gradients are for atoms at rest. Vzz is the tensor's principal value of largest size. A coupling is the size of eQVzz/h, for the isotope's tabulated quadrupole moment Q (Stone, IAEA, INDC(NDS)-0833, 2021). A site's number counts its element's sites in the structure's order.", "The gradients are those of the magnetic state, whose order, uneven filling of the orbitals or slight distortion can give a site a gradient or an asymmetry that the structure's symmetry forbids. Where it makes a site's atoms differ, the largest is given. An NQR line leaves out the hyperfine field of that order, which would split it.", "The remaining notes are on the crystal's structure and ground state.", "The gap in r²SCAN+U may be too narrow, but a U on Mo or W can also open a gap in a crystal that is really a metal.", "r²SCAN+U can choose the wrong magnetic order, or give one to a crystal that really has none."], "caution": "Some of these results are doubtful; see the notes after them.", "structure": {"cell": {"a": 5.751, "b": 9.965, "c": 5.795, "beta": 109.12}, "sites": [["Na", "2a", 0, 0, 0], ["Na", "4g", 0, 0.3407, 0], ["Y", "4h", 0, 0.167, 0.5], ["Mo", "2d", 0, 0.5, 0.5], ["O", "4i", 0.2471, 0, 0.712], ["O", "8j", 0.2321, 0.3388, 0.714]], "relaxed_in": "r²SCAN+U (U = 2.7 eV on Mo)", "starting_structure": "a calculated one from the Alexandria database"}, "values": {"sites": {"Na1": {"Vzz_1e21_V_per_m2": -0.68, "asymmetry": 0.85, "Vzz_axis": "at 41° to its shortest bond (to O)", "isotope": "23Na", "quadrupole_coupling_size_MHz": 1.71, "highest_NQR_line_MHz": 0.951}, "Na2": {"Vzz_1e21_V_per_m2": -0.54, "asymmetry": 0.18, "Vzz_axis": "at 67° to its shortest bond (to O)", "isotope": "23Na", "quadrupole_coupling_size_MHz": 1.36, "highest_NQR_line_MHz": 0.685}, "Y": {"Vzz_1e21_V_per_m2": 7.04, "asymmetry": 0.04}, "Mo": {"Vzz_1e21_V_per_m2": 1.05, "asymmetry": 0.34, "isotope": "95Mo", "quadrupole_coupling_size_MHz": 0.559, "highest_NQR_line_MHz": 0.164}, "O1": {"Vzz_1e21_V_per_m2": 4.34, "asymmetry": 0.03, "isotope": "17O", "quadrupole_coupling_size_MHz": 2.68, "highest_NQR_line_MHz": 0.805}, "O2": {"Vzz_1e21_V_per_m2": 4.36, "asymmetry": 0.08, "isotope": "17O", "quadrupole_coupling_size_MHz": 2.7, "highest_NQR_line_MHz": 0.809}}}, "ground_state": {"method": "r²SCAN+U", "program": "dft", "energy_above_hull_meV_per_atom": 22, "magnetic_order": "antiferromagnetic"}, "notes_on_the_results": {"notes": ["Where the asymmetry is near 1, Vzz's sign and axis say little."]}, "run_times": {"this_property": ["r²SCAN+U single point with electric field gradients (24 atoms, 147 k-points, spin-polarised): 17 s on 16 vCPUs (AMD EPYC)."]}}